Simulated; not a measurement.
{"formula": "Be3Al2Si6O18", "space_group": "P6/mcc", "property": "the electronic and static permittivities, Born charges and optical vibrations at Γ", "method": {"name": "the dielectric response, starting from the crystal as relaxed in HSEsol", "program": "our DFT code", "run_in": "HSEsol", "as_run": ["Our DFT code calculated the response to a field and the vibrations at Γ by perturbation theory in HSEsol, for the relaxed crystal. The force constants come from a coarser k-mesh than usual, and are corrected by the change that r²SCAN shows between the two."], "by_quantity": ["birefringence: HSEsol, of the electrons alone, at long wavelengths; in size", "refractive index: HSEsol, of the electrons alone, at long wavelengths"], "in_general": "Perturbation theory gives the electronic permittivity and, except in most magnets, the Born charges. Where it can't take the ground state's functional, another stands in. Harmonic vibrations give the ions' part. Against measurements, r²SCAN's electronic permittivity was typically 5% off (HSE06's 2%), at worst 31% high or 66% low, and the top frequency 3%. Across 120 crystals, r²SCAN's static permittivity was typically 4% off below 20, and 21% above. Our DFT code gives the electrons' response and force constants. A repeat uses VASP. Our own scripts take slopes where runs give only forces or Berry phases, impose symmetry and sum rules, find the modes, and apply Gonze and Lee's formulas."}, "notes": ["Our DFT code calculated the response to a field and the vibrations at Γ by perturbation theory in HSEsol, for the relaxed crystal. The force constants come from a coarser k-mesh than usual, and are corrected by the change that r²SCAN shows between the two."], "values": {"electronic_permittivity": 2.4, "static_permittivity": 5.2, "refractive_index": 1.549, "birefringence": 0.002, "lowest_optical_vibration_at_Γ_in_cm⁻¹": 130, "highest_vibration_at_Γ_without_the_longitudinal_shift_in_cm⁻¹": 1276, "highest_vibration_at_Γ_with_the_longitudinal_shift_in_cm⁻¹": 1315}, "structure": {"cell": {"a": 9.168, "c": 9.176}, "sites": [["Be", "6f", 0.5, 0, 0.25], ["Al", "4c", "1/3", "2/3", 0.25], ["Si", "12l", 0.1158, 0.3885, 0], ["O", "12l", 0.0739, 0.763, 0], ["O", "24m", 0.1454, 0.4995, 0.1455]], "relaxed_in": "HSEsol", "starting_structure": "a measured one from the Crystallography Open Database"}, "notes_on_the_results": {"notes": ["Electronic permittivity ε∞, with the ions held: 2.40 in the plane of a and b and 2.40 along c, with a mean of 2.40. Well below the gap and above the vibrations, the mean gives a refractive index of 1.549, and the birefringence is 0.002, with the lower index for a field along c.", "Born charges in e, as means over directions: Be +1.88 (principal values +1.29, +2.14 and +2.22), Al +3.03, Si +3.38 (principal values +3.04, +3.12 and +3.96), O1 −1.78 (principal values −3.23, −1.07 and −1.06), O2 −1.77 (principal values −2.39, −1.82 and −1.10).", "Static permittivity, with the ions free and the cell held: 5.12 in the plane of a and b and 5.35 along c, with a mean of 5.20. Of the 2.80 that the ions add to the mean, 0.57 comes from the vibration at 489 cm⁻¹ (kinetic energy 65% O, 17% Si and 14% Al), 0.37 from that at 519 cm⁻¹ (65% O, 23% Al and 10% Si) and 0.26 from that at 937 cm⁻¹ (57% O and 43% Si). The lowest vibration that adds 0.1 or more is at 368 cm⁻¹ (69% Al and 24% O), and adds 0.25. The polar vibrations' mean frequency, weighted by what each adds and taken over inverse squares, is 505 cm⁻¹. That leaves out those under 257 cm⁻¹, which together add only 0.05.", "Optical vibrations at Γ, without the longitudinal shift, run from 130 to 1276 cm⁻¹, and number 171. The lowest one's kinetic energy is 81% O and 10% Al, and the highest one's 80% O and 16% Si. With the field that a long polar wave brings, the highest frequency in any direction is 1315 cm⁻¹, and that vibration's kinetic energy is 71% O and 27% Si."]}, "run_times": {"this_calculation": ["Our DFT code, HSEsol DFPT Γ-point phonons with their ground state (58 atoms, 2×2×2 k-mesh): 51 min on 32 vCPUs (Intel Xeon).", "Our DFT code, r²SCAN DFPT Γ-point phonons with their ground state, 2 runs (58 atoms): 4.4 min (2×2×2 k-mesh) and 8.4 min (3×3×3 k-mesh) on 16 vCPUs (AMD EPYC).", "Our DFT code, HSEsol single point (58 atoms, 2×2×2 k-mesh): 1.9 min on 16 vCPUs (AMD EPYC).", "Our DFT code, HSEsol DFPT permittivity and Born charges with their ground state (58 atoms, 2×2×2 k-mesh): 21 min on 32 vCPUs (Intel Xeon).", "Together these used 42 vCPU-hours."]}}